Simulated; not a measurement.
{"formula": "Pr10C4Br15", "space_group": "P-1", "property": "electric field gradients and quadrupole couplings", "method": {"name": "r²SCAN+rVV10", "program": "our DFT code", "known_error": "In our tests on 74 crystals, 83 quadrupole couplings of various elements lay typically 10% from the measured ones, and within 25% four times in five, though small ones can be far off."}, "notes": ["The gradients are for atoms at rest. Vzz is the tensor's principal value of largest size. A coupling is the size of eQVzz/h, for the isotope's tabulated quadrupole moment Q (Stone, IAEA, INDC(NDS)-0833, 2021). A site's number counts its element's sites in the structure's order.", "In our tests on five metals of lanthanides with 4f in the core, each relaxed in both codes, our DFT code's and VASP's gradients at atoms other than the lanthanide and Pt differed by up to a quarter, and small ones and their asymmetries by more.", "Any hyperfine field from the 4f moments of Pr is left out.", "The remaining notes are on the crystal's structure and ground state.", "Pr is calculated as trivalent, with its 4f electrons held in the core, so their moment and levels are left out. Its PAW file is pslibrary's, regenerated with an added f projector that was set by agreement with VASP."], "caution": "Some of these results are doubtful; see the notes after them.", "structure": {"cell": {"a": 9.145, "b": 10.116, "c": 11.035, "alpha": 70.28, "beta": 66.16, "gamma": 70.89}, "sites": [["Pr", "2i", 0.1637, 0.7457, 0.1695], ["Pr", "2i", 0.2502, 0.9614, 0.3581], ["Pr", "2i", 0.3279, 0.0713, 0.9533], ["Pr", "2i", 0.4193, 0.3232, 0.1151], ["Pr", "2i", 0.4739, 0.3989, 0.7326], ["C", "2i", 0.3788, 0.8592, 0.1715], ["C", "2i", 0.4558, 0.7952, 0.0608], ["Br", "1a", 0, 0, 0], ["Br", "2i", 0.0525, 0.1332, 0.5857], ["Br", "2i", 0.1071, 0.2324, 0.1842], ["Br", "2i", 0.1635, 0.3373, 0.7757], ["Br", "2i", 0.236, 0.4701, 0.3635], ["Br", "2i", 0.2614, 0.5942, 0.9367], ["Br", "2i", 0.3649, 0.6875, 0.5366], ["Br", "2i", 0.4455, 0.9435, 0.6996]], "relaxed_in": "r²SCAN+rVV10", "starting_structure": "a calculated one from the Materials Project"}, "values": {"sites": {"Pr1": {"Vzz_1e21_V_per_m2": null}, "Pr2": {"Vzz_1e21_V_per_m2": null}, "Pr3": {"Vzz_1e21_V_per_m2": null}, "Pr4": {"Vzz_1e21_V_per_m2": null}, "Pr5": {"Vzz_1e21_V_per_m2": null}, "C1": {"Vzz_1e21_V_per_m2": -2.68, "asymmetry": 0.07}, "C2": {"Vzz_1e21_V_per_m2": -2.75, "asymmetry": 0.18}, "Br1": {"Vzz_1e21_V_per_m2": -11.9, "asymmetry": 0.79, "Vzz_axis": "at 88° to its shortest bond (to Pr)", "isotope": "79Br", "quadrupole_coupling_size_MHz": 89.1, "highest_NQR_line_MHz": 49.0}, "Br2": {"Vzz_1e21_V_per_m2": -10.1, "asymmetry": 0.91, "Vzz_axis": "at 90° to its shortest bond (to Pr)", "isotope": "79Br", "quadrupole_coupling_size_MHz": 75.2, "highest_NQR_line_MHz": 42.5}, "Br3": {"Vzz_1e21_V_per_m2": 1.77, "asymmetry": 0.08, "Vzz_axis": "at 29° to its shortest bond (to Pr)", "isotope": "79Br", "quadrupole_coupling_size_MHz": 13.2, "highest_NQR_line_MHz": 6.63}, "Br4": {"Vzz_1e21_V_per_m2": -10.7, "asymmetry": 0.96, "Vzz_axis": "at 90° to its shortest bond (to Pr)", "isotope": "79Br", "quadrupole_coupling_size_MHz": 79.7, "highest_NQR_line_MHz": 45.5}, "Br5": {"Vzz_1e21_V_per_m2": 3.78, "asymmetry": 0.12, "Vzz_axis": "at 37° to its shortest bond (to Pr)", "isotope": "79Br", "quadrupole_coupling_size_MHz": 28.2, "highest_NQR_line_MHz": 14.1}, "Br6": {"Vzz_1e21_V_per_m2": 8.19, "asymmetry": 0.19, "Vzz_axis": "towards a neighbouring Pr", "isotope": "79Br", "quadrupole_coupling_size_MHz": 61.2, "highest_NQR_line_MHz": 30.8}, "Br7": {"Vzz_1e21_V_per_m2": -10.8, "asymmetry": 0.59, "Vzz_axis": "at 90° to its shortest bond (to Pr)", "isotope": "79Br", "quadrupole_coupling_size_MHz": 80.3, "highest_NQR_line_MHz": 42.4}, "Br8": {"Vzz_1e21_V_per_m2": 1.97, "asymmetry": 0.19, "Vzz_axis": "at 56° to its shortest bond (to Pr)", "isotope": "79Br", "quadrupole_coupling_size_MHz": 14.7, "highest_NQR_line_MHz": 7.4}}}, "ground_state": {"method": "r²SCAN+rVV10", "program": "our DFT code", "energy_above_hull_meV_per_atom": 0, "magnetic_order_without_4f_moments": "none"}, "notes_on_the_results": {"notes": ["In 10²¹ V/m², Vzz comes out as −10.9 (asymmetry 0.05) at Pr1, −13.1 (asymmetry 0.23) at Pr2, +6.42 (asymmetry 0.60) at Pr3, −16.1 (asymmetry 0.20) at Pr4 and −9.62 (asymmetry 0.35) at Pr5. That isn't given as a value, since the 4f electrons are frozen as a round shell, which leaves out their own gradient.", "By Löwdin's projections, Br1's p orbital along the axis of Vzz holds 1.88 electrons, and the two across it 1.74 each on average; Br4's p orbital along the axis of Vzz holds 1.89 electrons, and the two across it 1.77 each on average; Br7's p orbital along the axis of Vzz holds 1.89 electrons, and the two across it 1.76 each on average. These counts move charge from anions to cations, so they compare only between sites with like neighbours, and to about 0.03 electron. In our tests an imbalance of under 0.2 electron followed the gradient poorly.", "At C1 and C2, a coarser mesh of k-points may change the gradient by up to a quarter, or by 0.04 × 10²¹ V/m² where it is small.", "Where the asymmetry is near 1, Vzz's sign and axis say little."]}, "run_times": {"this_property": ["Our DFT code, r²SCAN+rVV10 single point with electric field gradients, 2 runs (29 atoms): 58 s (80 k-points) and 95 s (144 k-points) on 16 vCPUs (AMD EPYC).", "Our DFT code, r²SCAN+rVV10 single point (29 atoms, 120 k-points): 1.7 min on 16 vCPUs (AMD EPYC).", "Together these used 67 vCPU-minutes."]}}